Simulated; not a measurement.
{"formula": "K2Zn(CN)4", "space_group": "Fd-3m", "property": "the elastic constants, and the bulk, shear and Young's moduli", "method": {"name": "small strains, starting from the crystal as relaxed in r²SCAN+D4", "program": "our DFT code", "run_in": "r²SCAN+D4", "as_run": ["Our DFT code strained the relaxed crystal, in r²SCAN+D4."], "in_general": "The cell is strained slightly along each independent direction, its atoms are relaxed, and the elastic constants are read from the stresses, in the ground state's own method and magnetic order. The moduli are Hill's means for a dense polycrystal at 0 K. They say how a perfect crystal gives at first, and nothing of when it yields or breaks. Our DFT code, VASP or ABINIT gives the forces and stresses, and our own scripts fit the constants to them. Outside our DFT code they also relax the atoms, and they correct VASP's stress for its cutoff."}, "notes": ["Our DFT code strained the relaxed crystal, in r²SCAN+D4."], "values": {"bulk_modulus_in_GPa": 20, "shear_modulus_in_GPa": 4, "Young's_modulus_in_GPa": 12}, "structure": {"origin_choice": 2, "cell": {"a": 12.462}, "sites": [["K", "16c", 0, 0, 0], ["Zn", "8b", 0.375, 0.375, 0.375], ["C", "32e", 0.2827, 0.2827, 0.2827], ["N", "32e", 0.2289, 0.2289, 0.2289]], "relaxed_in": "r²SCAN+D4", "starting_structure": "a calculated one from the Materials Project"}, "notes_on_the_results": {"notes": ["Elastic constants in GPa (atoms relaxed under strains of about 1%): C₁₁ = 28.0, C₁₂ = 16.5, C₄₄ = 3.3.", "A polycrystal, by Hill's mean: bulk modulus 20.3 GPa, shear modulus 4.1 GPa, Young's modulus 11.7 GPa, Poisson's ratio 0.40.", "A scan of these strained cells with the program dftd4 found no sharp step in D4."]}, "run_times": {"this_calculation": ["Our DFT code, r²SCAN+D4 relaxation in a fixed cell for the elastic constants, 3 runs (22 atoms, 4×4×4 k-mesh): from 11 s (3 steps) to 22 s (4 steps) on 16 vCPUs (AMD EPYC), summing to 55 s.", "dftd4, D4 dispersion coefficients under strain (22 atoms): 2 s on 4 vCPUs (Intel Xeon).", "Together these used 15 vCPU-minutes."]}}